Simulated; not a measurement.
{"formula": "Bi", "space_group": "R-3m", "property": "relaxed structure and ground state", "method": {"name": "BLYP", "program": "dft", "in_general": "The crystal is relaxed with density functional theory in a plane-wave PAW code, using BLYP, a GGA functional, with spin. DFT starts from a learned potential's guess (PET-MAD or PET-OMat) where that lies near the starting structure, and from the starting structure too where the guess goes far. A few collinear magnetic orders are tried wherever a moment survives, and the relaxation keeps the starting symmetry unless such an order lowers it. All this is at 0 K, for perfectly ordered crystals, without zero-point energy, spin–orbit coupling, a Hubbard U or long-range dispersion forces."}, "structure": {"cell": {"a": 4.633, "c": 13.793}, "sites": [["Bi", "6c", 0, 0, 0.2255]], "relaxed_in": "BLYP", "starting_structure": "a measured one from the Crystallography Open Database", "before_relaxation": {"space_group": "R-3m", "cell": {"a": 4.546, "c": 11.862}, "sites": [["Bi", "6c", 0, 0, 0.2339]]}}, "values": {"volume_Å3_per_atom": 42.74, "density_g_per_cm3": 8.12, "formation_energy_eV_per_atom": 0.0, "band_gap_eV": 0.0, "magnetic_order": "none"}, "measured": ["Measured at 298 K: a = 4.546 Å and c = 11.862 Å (Schiferl and Barrett, Journal of Applied Crystallography, 1969; COD 9009658). The relaxed volume is 20.8% larger. In the measured cell, the relaxed fractional coordinates put every atom within 0.10 Å of its measured place."], "notes_on_the_results": {"notes": ["Relaxed Bi: space group R-3m, 2 atoms in the primitive cell, 42.74 Å³ per atom, 8.12 g/cm³", "Neighbours: Bi has 3 Bi at 3.13 Å [trigonal pyramid].", "The strongest bonds, judged by their lengths, form layers, and the shortest contact between those is Bi–Bi at 4.00 Å.", "Formation energy: 0.000 eV per atom, from rhombohedral Bi (space group R-3m).", "Magnetism: no moments survive from a start with parallel spins.", "Band gap (BLYP): none, as the valence and conduction bands overlap, by at least 0.28 eV. The density of states at the Fermi level, averaged over about 0.1 eV, is 0.13 per eV per atom."]}, "run_times": {"this_calculation": ["BLYP single point (2 atoms, 5×5×5 k-mesh, spin-polarised): 1 s on 4 vCPUs (AMD EPYC).", "BLYP relaxation, 3 runs (2 atoms): from 10 s (11×11×11 k-mesh, 2 steps) to 32 s (14×14×14 k-mesh, 7 steps) on 4 vCPUs, summing to 71 s.", "BLYP single point with band energies, 4 runs (2 atoms, 675 k-points): from 2 s (bands at 37 k-points) to 11 s (bands at 1,027 k-points) on 4 vCPUs, summing to 21 s.", "Together these used 6.2 vCPU-minutes."]}}